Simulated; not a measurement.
{"formula": "SrLaAsS", "space_group": "R3m", "property": "infrared spectrum", "method": {"name": "r²SCAN+rVV10, from the harmonic vibrations at Γ and the Born charges, with the response to a field in r²SCAN", "program": "dft", "known_error": "In our tests of r²SCAN on 200 measured infrared and Raman lines of 41 crystals, half of the frequencies were within 1.6% and nine in ten within 7%, soft ones worst, but no intensity was compared with a measurement."}, "notes": ["By symmetry, the optical modes are 3A1 + 3E, seen in both Raman and infrared spectra.", "Only a few kinds of bond are examined in naming a mode's motion, so it may also stretch others.", "The lines are at their harmonic, transverse frequencies. Stability away from Γ wasn't calculated. Intensities are areas, averaged over directions and for a mole of the formula as it's written. A relative one has the largest as 100. Brackets give the direction of the field that is absorbed. Only the main shares of the kinetic energy are given."], "caution": "The crystal's structure or ground state is in some doubt; see the notes after the results.", "structure": {"cell": {"a": 4.339, "c": 21.114}, "sites": [["Sr", "3a", 0, 0, 0], ["La", "3a", 0, 0, 0.4989], ["As", "3a", 0, 0, 0.7552], ["S", "3a", 0, 0, 0.2475]], "relaxed_in": "r²SCAN+rVV10", "starting_structure": "a calculated one from the Alexandria database"}, "values": {"infrared_active_lines": 6, "strongest_line_cm-1": 145, "its_intensity_km_per_mol": 866, "total_intensity_km_per_mol": 1826, "highest_polar_longitudinal_frequency_cm-1": 256, "lines": [{"frequency_cm-1": 98, "symmetry": "E (⊥ c)", "relative_intensity": 5, "raman_active": true, "kinetic_energy": "Sr 54%, La 45%"}, {"frequency_cm-1": 145, "symmetry": "E (⊥ c)", "relative_intensity": 100, "raman_active": true, "kinetic_energy": "As 70%, Sr 15%", "motion": "stretches La–As"}, {"frequency_cm-1": 155, "symmetry": "A1 (∥ c)", "relative_intensity": 45, "raman_active": true, "kinetic_energy": "Sr 45%, As 41%"}, {"frequency_cm-1": 169, "symmetry": "E (⊥ c)", "relative_intensity": 45, "raman_active": true, "kinetic_energy": "S 87%", "motion": "stretches La–S"}, {"frequency_cm-1": 171, "symmetry": "A1 (∥ c)", "relative_intensity": 5, "raman_active": true, "kinetic_energy": "La 57%, Sr 29%"}, {"frequency_cm-1": 213, "symmetry": "A1 (∥ c)", "relative_intensity": 12, "raman_active": true, "kinetic_energy": "S 76%, As 24%", "motion": "stretches La–S"}]}, "ground_state": {"method": "r²SCAN+rVV10", "program": "dft", "energy_above_hull_meV_per_atom": 75, "magnetic_order": "none"}, "notes_on_the_results": {"notes": ["The Born charges, as means over directions and each element's atoms, are 2.52 for Sr, 3.92 for La, −3.48 for As and −2.95 for S. A line's dipole needn't follow from the mean Born charges, since their principal values run from 2.88 to 4.44 for La.", "The remaining notes are on the crystal's structure and ground state.", "At its size, the gap in r²SCAN+rVV10 is typically 20 to 40% too narrow, by our tests, and can be under half the real one."]}, "run_times": {"this_property": ["r²SCAN+rVV10 finite-difference Γ-point phonons with their ground state (4 atoms, 196 k-points): 13 s on 16 vCPUs (AMD EPYC).", "r²SCAN DFPT permittivity and Born charges with their ground state (4 atoms, 196 k-points, further k-points of its own for the field's response): 26 s on 4 vCPUs (AMD EPYC).", "Together these used 5.2 vCPU-minutes."]}}